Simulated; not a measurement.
{"what": "The least recoil energy that knocks TiCl off a surface, as in sputtering and in the ion step of plasma atomic layer etching", "surface": "bare TiN(111), ending in Ti, then modified (N replaced by 3 Cl: 1 in the cell, or 1.1 per nm²)", "kick": "It's given to the group TiCl, led by its Ti, with ligands that it shared with its neighbours, along the outward normal. All its atoms get the same velocity, whereas a real collision usually hits one. Of a recoil of the Ti alone, only 57% would be the motion of the group as a whole, so its threshold could be quite different.", "series": "Other records change the material, its ending, the modifier, its coverage, the kicked atoms or the angle.", "method": "Born–Oppenheimer molecular dynamics in plane-wave PAW DFT, with r²SCAN in VASP, a cutoff of 400 eV and no dipole correction. It has a shifted 2×2 mesh, Gaussian smearing of 0.2 eV, whose free energy it follows, and the PAW files Cl, N, O and Ti_pv.", "search": "The kicked atoms are given one common velocity, and the rest start still, at 0 K. Velocity Verlet moves them on VASP's forces, with no thermostat and a time step that keeps each move under about 0.1 Å. As bonds stretch, the electrons are solved again from spin-polarised starts, and a lower state is taken. A trial near the threshold then goes back to about where that state became the lower. The energy that it still gains is added to the outward motion of the kicked atoms and their ligands. A trial ends once the leading atom has turned back, or has come clear, with whatever it carries, by 2.5 Å more than the covalent radii's sum and at least 4 Å, or by 0.8 Å less once it's over the whole slab and pulled by under 0.2 eV/Å. One that does neither in 1.6 ps or 700 steps, or that nears the slab's next image, counts as not leaving. One that is clear counts as leaving if it has energy to spare. That is its kinetic energy along the normal, less the binding that remains and the numerical drift of the total energy, of which a hot molecule, or one with atoms that weren't kicked, is charged only its rise's share. The binding comes from the slab and the fragment calculated apart, each neutral and as it stands. Kicks are tried until one that takes it off and one that doesn't lie within 6%. That assumes that a stronger kick never does less, which can fail where the atom runs into others or can take them with it.", "limits": "This is one site and one direction, and counts only the first flight. What leaves is taken to be neutral, and the electrons stay in their lowest state that was found. Their total spin is free to change, which a real flight may be too quick for, and would then cost more. There are no vibrations, which would spread the threshold, and no spin–orbit coupling, which would lower it for a heavy open-shell atom. It isn't the ion energy at which sputtering begins, since an ion passes on only part of its energy, and that has to be turned outwards.", "check_against_measurements": "Three thresholds in r²SCAN were checked against electron-beam damage. A threshold's largest part is the energy to free an atom, which was checked by 24 elements' cohesive energies, without zero-point or spin–orbit terms. In r²SCAN those are a mean of 0.36 eV (6%) off, and the differences between elements 0.51 eV (25%), of which 94% have the right sign. The three thresholds meet the marks that were set beforehand, and those differences miss theirs, of 20%. Neither check has a surface of this sort, so it's unchecked.", "slab": "Ti₄₈Cl₃N₃₅O₁₂, over 93 Å². The slab was cut from the bulk crystal, with 7 atomic layers, of which 4 are Ti. The lowest 3 are held at the bulk's places. A held layer of O covers its back. Of the surface before its modification: This slab's lowest state is magnetic in r²SCAN+rVV10, and more weakly so in RPBE, which wasn't checked against a measurement. The modified layer is the lowest, in r²SCAN+rVV10 in our DFT code, of those that learned potentials proposed after 6,559 trial structures. A plasma leaves a layer that is less ordered, and often thicker. Its lattice is r²SCAN+rVV10's, from our DFT code. Its free atoms were relaxed in r²SCAN in VASP, to a largest force of 0.03 eV/Å.", "threshold_in_r²SCAN": {"no_threshold": "The search was stopped unfinished, for want of computing time. A kick of 10.52 eV took the Ti off, as TiCl. The threshold may be much lower."}, "the_kicked_atoms": {"about": "In r²SCAN, before the kick. Bonds are judged by distance, up to 1.25 times the covalent radii's sum, but none is counted between a compound's cations, and only one for an H on a non-metal. Bader's charges scatter by about 0.1 e between like atoms.", "kicked_mass_Da": 83.3, "depth_of_the_Ti_under_the_highest_atom_Å": 1.85, "bonds_to_the_rest_Å": {"Ti–N": [2.04, 2.06], "Cl–Ti": [2.47, 2.54]}, "bonds_within_the_group_Å": {"Ti–Cl": [2.44]}, "Bader_charges_e": {"the_kicked_Ti": 0.9, "the_whole_group": 0.13, "mean_of_the_atoms_that_hold_it": {"N": -1.88, "Ti": 0.98}}, "the_slab's_moment_μB": 7.19}, "frozen_removal_energy": {"about": "The energy to take the kicked atoms far away with every atom frozen, theirs and the slab's, as single points on the r²SCAN structure. The slab and the free atoms are each neutral, and each the lowest that a few starting spins led to. The other methods start from r²SCAN's electronic states, and only rVV10 has long-range dispersion. Nothing relaxes, so it's more than a desorption energy.", "eV": {"r²SCAN": 7.21, "r²SCAN+rVV10": 7.65, "PBEsol": 8.47, "RPBE": 6.52}, "the_methods": "agree that it costs energy", "spread_eV": 1.96, "spread_%_of_r²SCAN's": 27.1, "moments_in_r²SCAN_μB": {"free TiCl": 3, "the slab that is left": 8.78}, "note": "The slab that is left has 3.3 μB in PBEsol and 5.3 μB in RPBE."}, "trials_in_r²SCAN": [{"kick_eV": 10.52, "outcome": "TiCl leaves", "after_fs": 160, "steps_calculated": 68, "highest_rise_of_the_group's_centre_Å": 5.29, "kinetic_energy_along_the_normal_eV": 2.53, "binding_that_remains_eV": 0.28, "spare_eV": 2.33, "drift_of_the_total_energy_%_of_the_kick": -0.8}], "the_slowest_flight_that_left": {"about": "In r²SCAN, after the kick of 10.52 eV. The rise, the kinetic energy and the pull are along the normal, for the centre of mass of the kicked atoms with any ligands that hung on them, less any that have broken away. Their moment is that within the PAW spheres, which hold only part of it.", "columns": ["fs", "rise_Å", "kinetic_energy_eV", "the_cell's_potential_energy_eV", "pull_back_eV_per_Å", "moment_μB"], "rows": [[10.42, 0.5, 9.4, 1.09, 3.53, 0.21], [22.3, 1.03, 7.69, 2.69, 2.88, 1.12], [35.39, 1.56, 6.57, 3.68, 1.34, 1.28], [49.16, 2.08, 5.95, 4.03, 1.24, 1.46], [61.11, 2.52, 5.31, 4.71, 1.61, 1.54], [77.4, 3.06, 4.44, 5.62, 1.49, 1.63], [92.7, 3.53, 3.81, 6.02, 1.21, 1.72], [109.49, 4.01, 3.27, 6.75, 1.04, 1.81], [129.01, 4.53, 2.81, 6.87, 0.69, 1.89], [148.66, 5.02, 2.59, 7.05, 0.32, 1.9]], "hardest_pull_eV_per_Å": 3.53, "at_a_rise_of_Å": 0.5, "as_TiCl_comes_clear": {"angle_from_the_normal_deg": 3, "kinetic_energy_of_its_sideways_motion_eV": 0.01, "kinetic_energy_of_its_rotation_and_vibration_eV": 0.54, "kinetic_energy_of_the_slab_eV": 0.4, "largest_move_of_an_atom_of_the_slab_Å": 0.16}}, "tests_of_the_method": {"The frozen removal energy in r²SCAN on a shifted 3×3 mesh": {"eV": 7.21, "difference_eV": 0.0, "difference_%": 0.0}}, "structure": {"about": "In Å, with atoms counted from 0.", "cell": [[10.347, 0.0, 0.0], [-5.174, 8.961, 0.0], [0.0, 0.0, 24.1]], "symbols": ["Ti", "Ti", "Ti", "Ti", "Ti", "Ti", "Ti", "Ti", "Ti", "Ti", "Ti", "Ti", "N", "N", "N", "N", "N", "N", "N", "N", "N", "N", "N", "N", "Ti", "Ti", "Ti", "Ti", "Ti", "Ti", "Ti", "Ti", "Ti", "Ti", "Ti", "Ti", "O", "O", "O", "O", "O", "O", "O", "O", "O", "O", "O", "O", "N", "N", "N", "N", "N", "N", "N", "N", "N", "N", "N", "N", "Ti", "Ti", "Ti", "Ti", "Ti", "Ti", "Ti", "Ti", "Ti", "Ti", "Ti", "Ti", "N", "N", "N", "N", "N", "N", "N", "N", "N", "N", "N", "Ti", "Ti", "Ti", "Ti", "Ti", "Ti", "Ti", "Ti", "Ti", "Ti", "Ti", "Ti", "Cl", "Cl", "Cl"], "positions": [[-1.725, 2.987, 2.95], [-1.725, 5.974, 2.95], [-4.312, 7.468, 2.95], [0.862, 1.494, 2.95], [0.862, 4.481, 2.95], [3.449, 0.0, 2.95], [3.449, 2.987, 2.95], [3.449, 5.974, 2.95], [0.862, 7.468, 2.95], [6.036, 1.494, 2.95], [6.036, 4.481, 2.95], [8.623, 0.0, 2.95], [0.0, 2.987, 4.17], [0.0, 5.974, 4.17], [-2.587, 7.468, 4.17], [2.587, 1.494, 4.17], [2.587, 4.481, 4.17], [5.174, 0.0, 4.17], [5.174, 2.987, 4.17], [5.174, 5.974, 4.17], [2.587, 7.468, 4.17], [7.761, 1.494, 4.17], [-2.587, 4.481, 4.17], [0.0, 0.0, 4.17], [-0.862, 1.494, 5.389], [-0.862, 4.481, 5.389], [-3.449, 5.974, 5.389], [1.725, 0.0, 5.389], [1.725, 2.987, 5.389], [-0.862, 7.468, 5.389], [4.312, 1.494, 5.389], [4.312, 4.481, 5.389], [1.725, 5.974, 5.389], [6.898, 0.0, 5.389], [6.898, 2.987, 5.389], [4.312, 7.468, 5.389], [6.898, 2.987, 2.0], [6.898, 0.0, 2.0], [4.312, 7.468, 2.0], [4.312, 4.481, 2.0], [4.312, 1.494, 2.0], [1.725, 5.974, 2.0], [1.725, 2.987, 2.0], [1.725, 0.0, 2.0], [-0.862, 7.468, 2.0], [-0.862, 4.481, 2.0], [-0.862, 1.494, 2.0], [-3.449, 5.974, 2.0], [0.867, 1.495, 6.636], [0.863, 4.48, 6.634], [-1.726, 5.978, 6.636], [3.442, 0.003, 6.639], [3.448, 2.986, 6.639], [0.863, 7.475, 6.64], [6.039, 1.494, 6.632], [6.036, 4.48, 6.632], [3.449, 5.97, 6.632], [8.621, 0.0, 6.63], [-1.72, 2.993, 6.628], [-4.311, 7.467, 6.635], [5.161, 8.965, 7.884], [0.009, 2.979, 7.886], [7.756, 4.485, 7.883], [-2.593, 7.468, 7.886], [2.581, 1.499, 7.895], [0.01, 5.991, 7.883], [-0.055, 8.967, 7.806], [5.177, 2.968, 7.887], [2.582, 4.472, 7.887], [2.612, 7.421, 7.807], [7.789, 1.536, 7.8], [5.174, 5.966, 7.881], [1.724, -0.008, 9.12], [1.73, 2.986, 9.136], [-0.857, 4.483, 9.084], [-0.854, 7.454, 9.092], [4.322, 1.487, 9.111], [1.715, 5.985, 9.098], [6.903, 2.99, 9.087], [4.321, 4.495, 9.097], [4.3, 7.467, 9.08], [-0.881, 1.494, 9.087], [-3.454, 5.977, 9.097], [-4.362, 7.46, 10.228], [0.844, 1.469, 10.243], [-1.71, 3.006, 10.207], [-1.733, 5.96, 10.26], [3.459, -0.004, 10.235], [0.851, 4.501, 10.227], [0.806, 7.411, 10.324], [6.047, 1.555, 10.24], [3.492, 2.998, 10.241], [3.435, 5.98, 10.209], [8.697, 0.009, 10.254], [6.041, 4.484, 10.246], [6.986, 0.084, 11.987], [-1.007, 7.382, 12.102], [2.552, 1.573, 12.042]], "held_atoms": [0, 1, 2, 3, 4, 5, 6, 7, 8, 9, 10, 11, 12, 13, 14, 15, 16, 17, 18, 19, 20, 21, 22, 23, 24, 25, 26, 27, 28, 29, 30, 31, 32, 33, 34, 35, 36, 37, 38, 39, 40, 41, 42, 43, 44, 45, 46, 47], "kicked_atoms": [93, 95], "direction_of_the_kick": [0, 0, 1], "moves_of_over_0.2_Å_by_the_end_of_the_trial_at_10.52_eV": {"Ti 93": [-0.93, 0.08, 5.15], "Cl 95": [1.08, 0.05, 5.49]}}, "run_times": ["r²SCAN relaxation in VASP (98 atoms): 3,591 s on 32 vCPUs (Intel Xeon).", "single point in VASP (r²SCAN), 5 runs (96 to 98 atoms): 1,241 to 8,377 s each on 32 vCPUs (AMD EPYC, Intel Xeon).", "single points of a free atom or molecule in VASP, in several spin states (r²SCAN), 2 runs (2 atoms): 250 to 326 s each on 16 vCPUs (AMD EPYC).", "a leg of a r²SCAN trajectory in VASP, 9 runs (98 atoms): 3,153 to 11,125 s each on 32 vCPUs (AMD EPYC, Intel Xeon).", "single points in VASP (r²SCAN, r²SCAN+rVV10, PBEsol, RPBE), 2 runs (96 to 98 atoms): 3,745 to 5,651 s each on 32 vCPUs (AMD EPYC).", "single points of a free atom or molecule in VASP, in several spin states (r²SCAN, r²SCAN+rVV10, PBEsol, RPBE) (2 atoms): 501 s on 16 vCPUs (AMD EPYC).", "r²SCAN single point in VASP, with Bader's charges by critic2 (98 atoms): 1,314 s on 32 vCPUs (AMD EPYC)."]}